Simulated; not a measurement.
{"formula": "Sr5Ge2N6", "space_group": "C2/c", "property": "lattice thermal conductivity", "of": {"temperature_K": 300}, "method": {"name": "the phonons' Boltzmann equation with three-phonon, four-phonon and isotope scattering, and wave-like tunnelling between branches, on forces from r²SCAN", "program": "The DFT code, phono3py 4.13 and FourPhonon 1.3, with our own scripts for the force constants", "known_error": "In our test of r²SCAN near 300 K on 44 crystals that are bonded in three dimensions, it lay typically 13% above single crystals' measured values and 50% above polycrystals', and one in ten was off by a factor of 2."}, "notes": ["The crystal is taken as perfectly ordered, and any mixing of its elements on one kind of site, as in a solid solution, would usually lower the conductivity, and greatly if their masses differ widely.", "The conductivity is a mean over directions, for the perfect lattice as it is at 0 K, whether or not that survives to this temperature.", "The force constants were fitted to the forces in 70 randomly displaced supercells, with Born charges found by perturbation theory with r²SCAN.", "The strongest bonds set the cubic forces' share, which says little of a loosely held atom.", "The carriers' medians are weighted by the heat that each mode carries, and that of the free path needn't be the product of the other two. These medians follow whichever modes still carry the heat, so more scattering can raise them.", "Branches are counted from the lowest at each wavevector.", "The phonons' mesh has 210 wavevectors, and a listed mode's share of the heat is that of all its equivalent wavevectors together. The modes nearest Γ also stand for the longer waves that the mesh misses, so their shares, and those of the lowest frequencies, depend on the mesh. The four-phonon rates are sampled at random, so the lifetime and share of a mode that is scattered mostly that way can be far off.", "Tunnelling between branches is in the conductivity, and is left out of the shares of the heat and of the medians.", "An element's sites are numbered in the order in which the structure lists them.", "Wavevectors q are in the reciprocal axes of the conventional cell.", "The remaining notes are on the crystal's structure and ground state.", "The gap in r²SCAN is typically 20 to 30% too narrow, by our tests."], "structure": {"cell": {"a": 10.381, "b": 6.556, "c": 13.561, "beta": 100.17}, "sites": [["Sr", "4e", 0, 0.1215, 0.25], ["Sr", "8f", 0.0581, 0.2344, 0.9968], ["Sr", "8f", 0.1553, 0.4122, 0.7155], ["Ge", "8f", 0.223, 0.3746, 0.4239], ["N", "8f", 0.0564, 0.4613, 0.373], ["N", "8f", 0.1484, 0.0435, 0.6483], ["N", "8f", 0.2169, 0.0744, 0.4364]], "relaxed_in": "r²SCAN", "starting_structure": "a calculated one from the Materials Project"}, "values": {"conductivity_W_per_m_K": 1.1, "conductivity_by_axis_W_per_m_K": {"a": 1.2, "b": 1.0, "c": 1.1}, "isotopically_pure_conductivity_W_per_m_K": 1.1, "conductivity_in_100_nm_grains_W_per_m_K": 1.1, "conductivity_by_axis_within_one_100_nm_grain_W_per_m_K": {"a": 1.2, "b": 0.99, "c": 1.0}, "frequency_below_which_heat_is_carried_in_100_nm_grains_cm-1": {"50%": 104, "90%": 420}, "percent_of_heat_by_the_lowest_three_branches_in_100_nm_grains": 25, "lattice_thermal_diffusivity_mm2_per_s": 0.57, "isochoric_heat_capacity_MJ_per_m3_K": 1.96, "heat_carriers": {"median_free_path_nm": 1.9, "median_speed_km_per_s": 1.5, "median_lifetime_ps": 1.4, "percent_of_heat_capacity_that_carries_half_the_heat": 6.3}, "frequency_below_which_heat_is_carried_cm-1": {"50%": 97, "90%": 407}, "percent_of_heat_by_frequency_cm-1": {"0 to 100": 51, "100 to 200": 29, "200 to 300": 5, "300 to 400": 5, "400 to 500": 3, "500 to 600": 3, "over 600": 4}, "percent_of_heat_by_branch": {"1": 9, "2": 15, "3": 4, "4": 3, "5": 5, "6": 2, "7 to 78": 62}, "modes_that_carry_the_most_heat": [{"branch": 2, "at": "q = (0, 1/7, 0)", "equivalent_wavevectors": 2, "frequency_cm-1": 22, "speed_km_per_s": 2.9, "lifetime_ps": 15, "percent_of_heat": 3.1}, {"branch": 2, "at": "q = (1/5, 0, 0)", "equivalent_wavevectors": 2, "frequency_cm-1": 18, "speed_km_per_s": 2.7, "lifetime_ps": 18, "percent_of_heat": 2.6}, {"branch": 2, "at": "q = (0, 0, 1/3)", "equivalent_wavevectors": 2, "frequency_cm-1": 23, "speed_km_per_s": 2.6, "lifetime_ps": 11, "percent_of_heat": 2.2}, {"branch": 2, "at": "q = (1/5, 1/7, 0)", "equivalent_wavevectors": 4, "frequency_cm-1": 27, "speed_km_per_s": 2.4, "lifetime_ps": 9.4, "percent_of_heat": 2.1}, {"branch": 1, "at": "q = (1/5, 0, 0)", "equivalent_wavevectors": 2, "frequency_cm-1": 17, "speed_km_per_s": 2.5, "lifetime_ps": 16, "percent_of_heat": 2.0}, {"branch": 1, "at": "q = (0, 0, 1/3)", "equivalent_wavevectors": 2, "frequency_cm-1": 23, "speed_km_per_s": 2.6, "lifetime_ps": 9.0, "percent_of_heat": 1.7}, {"branch": 5, "at": "q = (1/5, 1/7, 0)", "equivalent_wavevectors": 4, "frequency_cm-1": 49, "speed_km_per_s": 3.8, "lifetime_ps": 2.3, "percent_of_heat": 1.3}, {"branch": 1, "at": "q = (1/5, 1/7, 0)", "equivalent_wavevectors": 4, "frequency_cm-1": 23, "speed_km_per_s": 2.2, "lifetime_ps": 6.1, "percent_of_heat": 1.2}], "heat_capacity_weighted_anharmonic_linewidth_percent_of_frequency": 3.9, "cubic_forces_at_classical_thermal_displacements_percent_of_harmonic": 16, "four_phonon_percent_of_heat_carrying_phonons_scattering": 18, "tunnelling_percent_of_conductivity": 39}, "ground_state": {"method": "r²SCAN", "program": "dft", "energy_above_hull_meV_per_atom": 0, "magnetic_order": "none"}, "notes_on_the_results": {"notes": ["The conductivity would be 23% higher without four-phonon scattering, and 1% lower in the relaxation-time approximation.", "Our own correction for the longest sound waves, which phono3py's mesh samples poorly, gives 6% of the conductivity.", "The grains' walls are taken to scatter every phonon. The conductivity in grains includes 0.43 W/(m K) of tunnelling, which was calculated again with the walls' scattering added to the modes' widths. The values by axis within one grain include tunnelling.", "Tunnelling isn't calculated again for the mean values without four-phonon scattering and with one isotope of each element, but is held at 0.43 W/(m K).", "By the fitted force constants, the lowest optical mode at Γ is 42 cm⁻¹, moving the atoms mostly along a, with 92% of its kinetic energy on Sr (88% on Sr2); and the lowest mode of the waves that double the cell, at q = (0, 0, 1/2), is 31 cm⁻¹, with 82% of its kinetic energy on Sr (52% on Sr2 and 23% on Sr3) and 12% on Ge. Under 40 cm⁻¹ the fit can be off by tens of cm⁻¹, and can hide a weak instability. A mode can be low because its atoms are heavy, so these shares needn't show which atom is held most loosely.", "A separate calculation of its harmonic spectrum, by frozen waves, found no imaginary mode at its own wavevectors."]}, "run_times": {"this_property": ["Drawing of randomly displaced supercells: 2 s on 4 vCPUs (Intel Xeon).", "r²SCAN single point, 74 runs: from 15 s (78 atoms, 6 k-points) to 81 s (130 atoms, 8 k-points) on 16 vCPUs, summing to 41 min.", "r²SCAN DFPT permittivity and Born charges with their ground state (26 atoms, 32 k-points, further k-points of its own for the field's response): 73 s on 16 vCPUs (AMD EPYC).", "phono3py and FourPhonon, phonon Boltzmann transport with three-phonon scattering and randomly sampled four-phonon processes, after a fit of force constants to given forces (26 atoms, 210 three-phonon q-points): 6.0 min on 16 vCPUs (AMD EPYC).", "Together these used 13 vCPU-hours."]}}